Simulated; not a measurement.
{"property": "XPS core-level shifts at a defect", "host": "α-quartz SiO₂", "formula": "SiO2", "space_group": "P3_221", "defect": "Te on a site of O", "symbol": "Te_O(0)", "charge": 0, "series": ["Core-level shifts of the host's atoms around a guest on a site of O in α-quartz SiO₂"], "method": "Every value is calculated by DFT, and not measured, in the plane-wave PAW program VASP 6.6.1. The cell has 144 sites, on a lattice from r²SCAN in our DFT code, with one mean-value k-point, a cutoff of 410 eV and the PAW files O, Si_GW and Te_GW. The start is the lowest state of this charge in an earlier search of many sites, shapes and spins, in r²SCAN and HSE06. Its relaxation is in the meta-GGA r²SCAN, as a closed shell. That state's bonds, charges and core levels are used to choose at most three atoms, within 5.5 Å of the defect. On that structure, r²SCAN, the screened hybrid HSE06 and the GGA PBEsol give each one's binding energy as the difference of two total energies (ΔSCF), without and with a whole core hole. Its electron leaves the cell, the valence electrons relax, and the atoms and the other core electrons are held. The hole has no spin, and there is no spin–orbit coupling. Such an energy holds a constant of the PAW file, so only its shift is given, from a reference in the same supercell. Our own code aligns each cell with the perfect one by its far atoms' core levels, and takes out the potential of a charged defect's images, as Kumagai and Oba's point charges (Phys. Rev. B 89, 195205) in the crystal's calculated static permittivity. Bader charges are from critic2, with the smooth valence density summed in the whole density's basins, so they can differ from all-electron ones. The warm-ups start from neutral atoms' density, which in a charged cell draws a harmless warning from VASP's mixer (BRMIX).", "definitions": "A positive shift is to a higher binding energy. It's that between two peaks of one sample, with one Fermi level, in the limit of few defects. A defect that moves the Fermi level also moves all the peaks together, which isn't counted. A charged defect's own potential is counted, with no screening by free carriers or by a nearby defect of the other sign. The initial-state part is from the Kohn–Sham core level in the ground state, and the screening part is the rest, which is negative where the electrons screen the hole better than at the reference. The final state is the one that an SCF with a closed shell reached, and there are no satellites, widths or intensities. Few atoms lie beside a dilute defect, so a shift doesn't show that its peak could be seen. A small v is a vacancy.", "lab_check": "This method missed its lab check, whose mark was a mean miss of 25%. On 36 shifts of a host's atom with one or two known bonds changed, r²SCAN's mean miss was 0.63 eV, or 56% of the measured shifts' mean size (59% in HSE06 and 52% in PBEsol). Of the 34 that were measured at 0.3 eV or more, it gave 33 the right sign and 1 almost no shift, but it gave the smaller shift of Si–H in silicon the wrong sign. All are lines of O, C, Si, Ge or As, so no metal's line was checked, and none was measured at a lone defect in a bulk crystal. They are of the same bond at a surface, at an interface or in a film, where its strain, screening and charge differ. Our shift was too large in 13 of the 14 where our defect was charged (mostly O–H), and too small in 15 of the 22 where it was neutral. On 6 shifts between two forms of a guest, mostly in heavily doped or implanted samples, r²SCAN's mean miss was 2.55 eV (89%), with every sign right. Most of that miss is from two shifts in SiO₂ between forms of opposite charge, which it made about 2.5 times too large.", "known_error": "In our tests in r²SCAN, a cell about twice as large moved 35 shifts at 16 charged defects by a mean 0.02 eV (1.5% of their mean size) and at most 0.08, and 12 shifts at 6 neutral ones by a mean 0.04 eV (6%) and at most 0.15, at a deep defect in silicon. A cutoff of 600 eV with harder PAW files for the light elements moved 20 shifts by a mean 0.01 eV (0.7%). Like atoms' core levels in the perfect cells differ by up to 0.04 eV, and mostly by under 0.01, so a shift of under 0.1 eV means little. Searching 47 defects again, with three times the random moves, found a state that was over 0.1 eV lower at 5 of their 154 stable charges (3%), all in oxides.", "notes": ["Te's own line isn't given, as this defect is the reference for Te's other forms in this crystal.", "In our tests on a few gas molecules, the frozen core of this PAW file for Si made Si 2p shifts about 10% larger than all-electron ΔSCF's in PySCF with bonds to F or Cl, and about 20% with bonds to O."], "lines": [{"line": "Si 2p", "atom": "Si3", "which": "the Si whose bonds the defect changes most, or one of several such, which is on or near a site of its own, 2.4 Å from the nearest part of the defect", "neighbours_in_r²SCAN": "3 O at 1.61 to 1.62 Å and 1 Te at 2.40 Å", "Bader_charge_in_r²SCAN_e": 2.9, "against": "the line of Si in the perfect crystal", "shift_eV": {"r²SCAN": -0.72, "HSE06": -0.7, "PBEsol": -0.67}, "agreement_between_methods": "The three methods agree on the sign. They span 0.05 eV, or 7% of their mean size.", "parts_in_r²SCAN_eV": {"initial_state": -0.06, "screening": -0.66}, "alignment_and_images_included_in_r²SCAN_eV": 0.16, "reference_sites_in_r²SCAN": [{"neighbours": "4 O at 1.61 to 1.62 Å", "Bader_charge_e": 3.23}]}, {"line": "O 1s", "atom": "O15", "which": "of the O at and around the defect, the one with the largest initial-state shift, which is on or near a site of its own, 3.5 Å from the nearest part of the defect", "neighbours_in_r²SCAN": "2 Si at 1.61 to 1.63 Å", "Bader_charge_in_r²SCAN_e": -1.61, "against": "the line of O in the perfect crystal", "shift_eV": {"r²SCAN": -0.05, "HSE06": -0.05, "PBEsol": -0.06}, "agreement_between_methods": "The three methods agree that it's within 0.1 eV of zero. They span 0.01 eV.", "parts_in_r²SCAN_eV": {"initial_state": 0.19, "screening": -0.24}, "alignment_and_images_included_in_r²SCAN_eV": 0.16, "reference_sites_in_r²SCAN": [{"neighbours": "2 Si at 1.61 to 1.62 Å", "Bader_charge_e": -1.62}]}, {"line": "O 1s", "atom": "O18", "which": "of the O at and around the defect, the one with the largest negative initial-state shift, which is on or near a site of its own, 4.9 Å from the nearest part of the defect", "neighbours_in_r²SCAN": "2 Si at 1.61 to 1.62 Å", "Bader_charge_in_r²SCAN_e": -1.61, "against": "the line of O in the perfect crystal", "shift_eV": {"r²SCAN": -0.18, "HSE06": -0.17, "PBEsol": -0.16}, "agreement_between_methods": "The three methods agree on the sign. They span 0.02 eV, or 12% of their mean size.", "parts_in_r²SCAN_eV": {"initial_state": -0.16, "screening": -0.02}, "alignment_and_images_included_in_r²SCAN_eV": 0.16, "reference_sites_in_r²SCAN": [{"neighbours": "2 Si at 1.61 to 1.62 Å", "Bader_charge_e": -1.62}]}], "structure_in_r²SCAN": {"shape": "One Te lies 0.74 Å from a 2-fold site of O, with 2 Si at 2.37 to 2.40 Å and 1 O at 3.05 Å.", "largest_force_eV_per_Å": 0.02, "triplet_above_the_closed_shell_at_this_structure_and_k_point_eV": 4.47, "nearest_and_most_shifted_atoms": {"columns": "atom, x, y and z (Å from the defect's middle), Bader charge (e), and initial-state shift (eV; O 1s and Si 2p) from its own site in the perfect crystal, or for one of the defect's own atoms from its reference", "rows": ["Te1 0.000 0.000 0.000 -0.91 –", "Si2 2.003 1.092 0.658 +2.94 -0.19", "Si3 0.600 -1.775 -1.498 +2.90 -0.06", "O4 1.339 2.416 1.286 -1.63 -0.03", "O5 -2.602 1.513 -0.643 -1.63 -0.01", "O6 -2.623 0.095 1.674 -1.63 +0.03", "O7 -0.299 -1.419 -2.797 -1.62 -0.07", "O8 -1.852 -2.381 1.059 -1.62 +0.08", "O9 0.043 -3.125 -0.798 -1.62 +0.11", "O10 -0.615 -1.012 3.028 -1.63 -0.12", "O11 -0.509 2.601 -1.889 -1.63 -0.09", "Si12 -2.005 -1.290 2.259 +3.23 +0.12", "O13 2.927 1.466 -0.604 -1.61 -0.06", "O14 2.872 0.315 1.762 -1.62 +0.00", "O15 2.136 -1.893 -1.966 -1.61 +0.19", "Si16 -3.497 0.800 0.502 +3.23 +0.06", "O17 -2.825 -1.652 -1.962 -1.62 +0.19", "O18 -3.015 -1.883 3.372 -1.61 -0.16", "O19 1.957 3.727 3.391 -1.61 -0.13"]}, "primitive_cell_Å": ["4.9192 0.0000 0.0000", "-2.4596 4.2602 0.0000", "0.0000 0.0000 5.4160"], "supercell_matrix": [[-2, 1, 0], [-2, -3, 0], [2, 1, 2]], "nearest_image_Å": 13}, "run_times": ["r²SCAN relaxation in VASP, with core levels and a triplet's single point (144 atoms): 642 s on 16 vCPUs (AMD EPYC).", "r²SCAN relaxation of the perfect cell in VASP, with core levels and Bader charges (144 atoms): 271 s on 16 vCPUs (Intel Xeon).", "r²SCAN single point in VASP, and its Bader charges in critic2, 2 runs (144 atoms): 191 to 261 s each on 16 vCPUs (AMD EPYC).", "r²SCAN single points without a core hole and with each, in VASP, from a semilocal warm-up, 3 runs (144 atoms): 248 to 802 s each on 16 vCPUs (AMD EPYC, Intel Xeon).", "HSE06 single point without a core hole, in VASP, from a semilocal warm-up, 2 runs (144 atoms): 608 to 932 s each on 16 vCPUs (AMD EPYC).", "HSE06 single point with a core hole, in VASP, from a semilocal warm-up, 5 runs (144 atoms): 513 to 1,044 s each on 16 vCPUs (AMD EPYC).", "PBEsol single points without a core hole and with each, in VASP, from a semilocal warm-up, 3 runs (144 atoms): 152 to 302 s each on 16 vCPUs (AMD EPYC).", "PBEsol single point without a core hole, in VASP, from a semilocal warm-up (144 atoms): 74 s on 16 vCPUs (Intel Xeon)."]}